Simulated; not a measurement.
{"formula": "CuB2O4", "space_group": "I-42d", "property": "relaxed structure and ground state", "method": {"name": "B3LYP", "program": "dft", "in_general": "The crystal is relaxed with density functional theory in a plane-wave PAW code, using B3LYP, a hybrid functional that was fitted to molecules, with a fifth of exact exchange, with spin. DFT starts from a learned potential's guess (PET-MAD or PET-OMat) where that lies near the starting structure, and from the starting structure too where the guess goes far. A few collinear magnetic orders are tried wherever a moment survives, and the relaxation keeps the starting symmetry unless such an order lowers it. All this is at 0 K, for perfectly ordered crystals, without zero-point energy, spin–orbit coupling, a Hubbard U or long-range dispersion forces. Here r²SCAN relaxes each crystal first and searches its magnetic orders. B3LYP then relaxes it again on a coarser k-mesh, and its energy is corrected to the usual mesh by the change that r²SCAN shows between the two. In HSE06, where we tested it, that leaves an error of about 2 meV per atom in an insulator, and up to 20 in a metal. Where both functionals give a crystal no moments and a gap of over 0.15 eV, and r²SCAN shows that the coarser mesh displaces its structure, that is corrected in the same way."}, "structure": {"cell": {"a": 11.551, "c": 5.675}, "sites": [["Cu", "4a", 0, 0, 0], ["Cu", "8d", 0.4185, 0.25, 0.125], ["B", "8d", 1.0002, 0.25, 0.125], ["B", "16e", 0.1478, 0.6855, 0.4471], ["O", "8d", 0.2526, 0.25, 0.125], ["O", "8d", 0.5845, 0.25, 0.125], ["O", "16e", 0.0686, 0.6599, 0.2472], ["O", "16e", 0.0746, 0.1879, 0.2959]], "relaxed_in": "B3LYP", "starting_structure": "a measured one from the Crystallography Open Database", "before_relaxation": {"space_group": "I-42d", "cell": {"a": 11.484, "c": 5.62}, "sites": [["Cu", "4a", 0, 0, 0], ["Cu", "8d", 0.4185, 0.25, 0.125], ["B", "8d", 0.9989, 0.25, 0.125], ["B", "16e", 0.1484, 0.6838, 0.4492], ["O", "8d", 0.2528, 0.25, 0.125], ["O", "8d", 0.5827, 0.25, 0.125], ["O", "16e", 0.0708, 0.659, 0.2481], ["O", "16e", 0.0745, 0.189, 0.2956]]}}, "values": {"volume_Å3_per_atom": 9.01, "density_g_per_cm3": 3.93, "formation_energy_eV_per_atom": -2.133, "band_gap_eV": 3.63, "least_direct_gap_eV": 3.64, "magnetic_order": "ferrimagnetic", "net_spin_moment_μB_per_formula_unit": 0.67, "largest_atomic_spin_moment_μB": 0.74}, "measured": ["Measured at an unlisted temperature: a = 11.484 Å and c = 5.620 Å (Martinez-Ripoll et al., Acta Crystallographica B, 1971; COD 9013890). The relaxed volume is 2.2% larger. In the measured cell, the relaxed fractional coordinates put every atom within 0.03 Å of its measured place."], "notes_on_the_results": {"notes": ["Relaxed CuB₂O₄: space group I-42d, 42 atoms in the primitive cell, 9.01 Å³ per atom, 3.93 g/cm³", "Neighbours: Cu1 has 4 O at 2.01 Å [CuO₄ square]. Cu2 has 4 O (2 at 1.92 and 2 at 2.00 Å) [CuO₄ square]. B1 and B2 have 4 O at 1.45 to 1.49 Å. O1, O2, O3 and O4 have 2 B at 1.45 to 1.49 Å (114 to 123° apart) and 1 Cu at 1.92 to 2.01 Å. The shortest Cu–Cu distance is 3.71 Å.", "Formation energy: −2.133 eV per atom, from fcc Cu (space group Fm-3m), α-rhombohedral B (space group R-3m) and O₂ molecules.", "Magnetism: undecided, since a doubled cell would be over our limit of 80 atoms, and so no order that alternates from cell to cell was tried. The results here are for the lowest order that was found without doubling the cell, which is ferrimagnetic, with a net moment of 0.67 μB per formula unit (μ₀M = 0.123 T). There too, the lowest states are too close to rank with confidence. That doubt is from r²SCAN's search. Spins are opposed in half of the Cu1–Cu2 pairs at 3.71 Å and in none of the Cu2–Cu2 pairs at 4.52 Å. The moments within atomic spheres, whose radii are about 0.4 of each atom's shortest bond and so grow with it, are Cu1 ±0.73, Cu2 0.74, O1 0.05, O2 0.05, O3 ±0.05, O4 0.06 μB. r²SCAN searched the magnetic orders from 11 collinear starts, and its best with opposed spins was then relaxed in B3LYP, as were parallel spins. In B3LYP it lies 1.4 meV per Cu below them. In r²SCAN itself, the best order with opposed spins lies 3.8 meV per Cu below parallel spins.", "r²SCAN had relaxed the crystal to 8.83 Å³ per atom.", "Band gap (B3LYP): 3.63 eV, indirect, from a point near k = (1, 0, 0.21) to the zone-boundary point k = (0.5, 0.5, 0). Both edges belong to the majority spin. The least direct gap within one spin is 3.64 eV, at a point near k = (1, 0, 0.21). On this structure r²SCAN's gap is 1.44 eV, and its least direct gap within one spin is 1.45 eV. Here k is in the reciprocal axes of the conventional cell."]}, "run_times": {"this_calculation": ["The learned potential PET-MAD, first guess at the structure, which DFT may not use (42 atoms): 10 s on 4 vCPUs (AMD EPYC).", "r²SCAN single point, 8 runs (42 atoms, 24 k-points): from 12 s (light settings) to 32 s (spin-polarised) on 4 vCPUs (Intel Xeon), summing to 3.1 min.", "r²SCAN single point, 11 runs (42 atoms, spin-polarised): from 9 s (24 k-points, light settings) to 62 s (160 k-points) on 16 vCPUs, summing to 5.2 min.", "r²SCAN relaxation (42 atoms, 45 k-points, spin-polarised, 5 steps): 31 s on 16 vCPUs (Intel Xeon).", "B3LYP single point, 2 runs (42 atoms, 24 k-points, spin-polarised): 57 s to 2.8 min each on 32 vCPUs.", "PBEsol+U single point, 4 runs (42 atoms, 3×3×3 k-mesh, spin-polarised): 20 to 32 s each on 4 vCPUs, summing to 1.7 min.", "PBEsol+U search for the lowest filling of the orbitals, 2 runs (42 atoms, 3×3×3 k-mesh, spin-polarised, light settings): 51 s to 2.3 min each on 4 vCPUs (Intel Xeon).", "B3LYP single point, 2 runs (42 atoms, 24 k-points, spin-polarised): 4.6 to 5.5 min each on 32 vCPUs.", "B3LYP relaxation, 2 runs (42 atoms, 24 k-points, spin-polarised, 5 steps): 2.4 to 5.2 min each on 32 vCPUs.", "r²SCAN single point with band energies, 2 runs (42 atoms, 160 k-points, spin-polarised): 32 s (bands at 12 k-points) and 42 s (bands at 37 k-points) on 16 vCPUs (AMD EPYC).", "B3LYP single point with band energies (42 atoms, 24 k-points, bands at 1 k-point, spin-polarised): 2.5 min on 16 vCPUs (AMD EPYC).", "Together these used 14 vCPU-hours."]}}